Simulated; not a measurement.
{"formula": "Ca2IrGa", "space_group": "R3m", "property": "Mössbauer parameters", "of": {"nucleus": "193Ir"}, "method": {"name": "r²SCAN+rVV10", "program": "dft", "known_error": "These runs use's own PAW data, which differ from the ground state's."}, "notes": ["Spin–orbit coupling is left out, which can move the gradients at and beside Ir. In our tests it moved some heavy elements' by next to nothing, and Bi's in Bi₂Se₃ by over half."], "values": {"sites": {"Ir": {"isomer_shift_mm_per_s": 1.36, "quadrupole_splitting_mm_per_s": 2.26, "Vzz_1e21_V_per_m2": 14.6, "asymmetry": 0, "Vzz_axis": "along c"}}}, "structure": {"cell": {"a": 4.24, "c": 21.619}, "sites": [["Ca", "3a", 0, 0, 0], ["Ca", "3a", 0, 0, 0.173], ["Ir", "3a", 0, 0, 0.4195], ["Ga", "3a", 0, 0, 0.7533]], "relaxed_in": "r²SCAN+rVV10", "starting_structure": "a calculated one from the Alexandria database"}, "ground_state": {"method": "r²SCAN+rVV10", "program": "dft", "energy_above_hull_meV_per_atom": 64, "magnetic_order": "none"}, "notes_on_the_results": {"notes": ["The parameters are for atoms at rest. Velocities are for the γ ray of 73 keV. The splitting has the sign of eQVzz, for the ground level's tabulated quadrupole moment Q of +751 mb (Stone, IAEA, INDC(NDS)-0833, 2021).", "By Löwdin's projections in the DFT code, Ir's d orbitals hold 8.27 electrons, and dxy + dx²−y² − (dxz + dyz)/2 − dz² is −0.16, with z along the axis of Vzz. These counts move charge from anions to cations, so they compare only between sites with like neighbours, and to about 0.03 electron. A positive imbalance makes Vzz more positive, but uneven p orbitals, which aren't counted, often outweigh it.", "The isomer shift is against Ir metal, from the density at the nucleus by a straight line that is fitted to the measured shifts of 7 sites. So few sites make the known error itself unsure, and five of them are complex ions, which we calculated in salts of our own choice."]}, "run_times": {"this_property": ["r²SCAN+rVV10 single point with electric field gradients (4 atoms, 8,788 k-points): 1.8 min on 4 vCPUs (Intel Xeon).", "r²SCAN+rVV10 single point with electric field gradients on a coarser k-mesh as a check (4 atoms, 4,000 k-points): 47 s on 4 vCPUs (Intel Xeon).", "r²SCAN+rVV10 single point (4 atoms, 2,048 k-points): 34 s on 4 vCPUs (AMD EPYC).", "Together these used 12 vCPU-minutes."]}}